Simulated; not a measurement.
{"formula": "FeRh5Ga2", "space_group": "I4/mmm", "property": "Bader charges", "method": {"name": "r²SCAN, with Bader's analysis of the density", "program": "our DFT code", "known_error": "In our tests on over 100 crystals, our DFT code's and VASP's mean charges of an element differed by 0.01 e in the median, and by about 0.3 e at most, in perchlorates, where our DFT code's match a calculation with all the electrons."}, "notes": ["Sites are numbered by element in the order of the structure's list, and are given only where an element's atoms differ by 0.05 e or more.", "A Bader charge is not an oxidation state: in a salt it's usually smaller, and in an alloy it also counts how the atoms share the space.", "Our own script averages the atoms' charges, and gives any maximum of the density on a bond between two like atoms of a non-metal or metalloid to those atoms.", "Electrons between the atoms, as in an electride, count as an atom's unless the density has a maximum there.", "The remaining notes are on the crystal's structure and ground state.", "r²SCAN puts the magnetic metals Cr, Fe and Co too low in energy beside many of their compounds, so one that has been made can seem unstable, most of all where that element is among its competing phases.", "r²SCAN can give a metal moments that are too large, or that the real one lacks, and can choose the wrong order."], "caution": "The crystal's structure or ground state is in some doubt; see the notes after the results.", "values": {"mean_charges_e": {"Fe": 0.8, "Rh": -0.41, "Ga": 0.62}, "charges_of_unlike_sites_e": {"Rh1": -0.16, "Rh2": -0.47}, "mean_basin_volumes_Å3": {"Fe": 10.4, "Rh": 15.5, "Ga": 10.5}}, "structure": {"cell": {"a": 3.991, "c": 13.653}, "sites": [["Fe", "2a", 0, 0, 0], ["Rh", "2b", 0, 0, 0.5], ["Rh", "8g", 0, 0.5, 0.1311], ["Ga", "4e", 0, 0, 0.2491]], "relaxed_in": "r²SCAN", "starting_structure": "a calculated one from the Alexandria database"}, "ground_state": {"method": "r²SCAN", "program": "our DFT code", "energy_above_hull_meV_per_atom": 77, "magnetic_order": "ferromagnetic", "kind_of_order_is_decided_in_this_method": false}, "notes_on_the_results": {"notes": ["The remaining notes are on the crystal's structure and ground state.", "The magnetic order is undecided, since the lowest states are too close to rank with confidence."]}, "run_times": {"this_property": ["Our DFT code, r²SCAN single point with Bader charges (8 atoms, 784 k-points, spin-polarised): 2.0 min on 4 vCPUs (Intel Xeon)."]}}